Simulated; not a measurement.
{"formula": "InVO4", "space_group": "P2/c", "property": "point defect", "of": {"defect": "Mg on In's site"}, "method": {"name": "r²SCAN supercell at one k-point, searched from several starting structures in PBEsol, relaxed in VASP, given its energies by single points in our DFT code, corrected for its size, and set against HSE06's band edges", "program": "VASP 6.6.1 for the supercells' structures, with our DFT code for their energies, our DFT code for the band edges and the permittivity, and pydefect 0.10.1 for the correction", "known_error": "Twenty-four acceptors' levels were 0.26 eV from measured ones on average, and mostly too deep; formation energies were 0.5 eV off for Schottky and Frenkel pairs, nearly all in halides, and a like calculation of neutral oxygen vacancies was 0.8 eV off. All those tests but the oxygen vacancies' had VASP's energies for the supercells, and not our DFT code's. The cells weren't relaxed again in our DFT code, which would usually change the energies only slightly."}, "notes": ["Charges from +1 to −1 were calculated, in a supercell of 96 atoms whose images lie 11.0 Å apart. There, at one mean-value k-point, away from Γ, VASP relaxed nine defect structures with PBEsol, and then, with r²SCAN, the best at each charge that the defect held. A relaxation stops, often at its first step in the second functional, once it is predicted to gain under 4 meV more in the first or 8 meV in the second, and that gain is counted. One that runs out of steps may have up to 50 meV left. The size correction (after Kumagai and Oba) uses a static permittivity of 19 to 47 by axis.", "This Mg has no valence electron left to give once the defect's charge is −1, so at +1 the further holes are on the host's atoms. Only the nearest neighbours are listed, so longer bonds may be left out. In such a compound of V, HSE06's gap may be too wide as well as too narrow, and the levels' depths err with it. The edges' error also passes into the formation energies of charged states, and of those with a shallow or localised carrier.", "The remaining notes are on the crystal's structure and ground state.", "A real form can lie above another if it is made at high pressure or temperature. DFT can also misrank two forms, as r²SCAN puts rutile above anatase, and hcp Co above bcc.", "The gap in r²SCAN is typically 20 to 30% too narrow, by our tests."], "structure": {"cell": {"a": 4.737, "b": 5.632, "c": 4.942, "beta": 92.15}, "sites": [["In", "2e", 0, 0.2005, 0.25], ["V", "2f", 0.5, 0.6809, 0.25], ["O", "4g", 0.2515, 0.1235, 0.611], ["O", "4g", 0.2897, 0.4032, 0.0441]], "relaxed_in": "r²SCAN", "starting_structure": "a calculated one from the Materials Project"}, "values": {"host_band_gap_eV": 3.04, "stable_charges": [1, -1], "transition_levels": [{"charges": "+1/-1", "above_valence_band_eV": null, "below_conduction_band_eV": null}], "formation_energy_with_fermi_level_at_valence_band_top_eV": {"+1": null, "-1": 2.69}, "formation_energy_with_fermi_level_in_mid_gap_eV": 1.18, "growth_for_these_energies": {"favours_the_defect": "most", "chemical_potentials_from_elements_at_0_K_eV": {"Mg": -5.41, "In": -2.98}, "in_equilibrium_with": ["the phases into which the crystal would decompose, in its place", "O₂ gas at 1000 K and 1 bar", "solid In₂O₃ from the Materials Project", "solid InV₃O₉ from Alexandria", "solid Mg₂V₂O₇ from the Materials Project"]}}, "ground_state": {"method": "r²SCAN", "program": "our DFT code", "energy_above_hull_meV_per_atom": 57, "magnetic_order": "none"}, "notes_on_the_results": {"notes": ["Aligned by the mean electrostatic potential, HSE06's valence-band top lies 0.66 eV below r²SCAN's, and its conduction-band bottom 0.43 eV above r²SCAN's, whose gap is 1.94 eV with the supercell's settings. Unless it is said below, a deep level stays put while those edges move, so its depth changes by that edge's shift.", "The formation energies and levels are from single points in our DFT code with r²SCAN, at the same k-point, on the structures that VASP relaxed: the perfect cell's and the defect's at charges of +1 and −1, and also as the trapped hole distorts it. The elements' energies are our DFT code's too, as the chemical potentials are. The structures, the spins, the orbitals that decide which states count and the relaxation that follows a capture are VASP's. So are r²SCAN's own gap and band edges above.", "At a charge of −1, it has 6 O at 2.05 to 2.23 Å, where In had 6 O at 2.08 to 2.30 Å. At a charge of +1, it has 5 O at 2.01 to 2.16 Å, where In had 6 O at 2.08 to 2.30 Å (of which 1 O is now 2.84 Å away), and lies 0.3 Å off the site, and two O have formed a bond of 1.55 Å.", "These energies put the crystal 12 meV per atom above its competing phases of other formulas, which is within the functional's error, so it is taken as level with them, which narrows the chemical potentials' range or fixes them.", "The following capture's numbers are only for information, and aren't settled, since one of its two states is never stable. At a charge of 0 the defect can capture an electron from the conduction-band bottom, which frees 2.53 eV. The atoms then move, by 2.2 amu^½ Å in mass-weighted distance, and give 0.89 eV to phonons, so the emission peaks at 1.64 eV. Of that relaxation, 0.24 eV is the correction for the cell's size, mostly for the ions' polarisation beyond it. The motion and its forces are only those within the cell. By the forces that set off that motion, the phonons' mean energy is 59 meV, and so the Huang–Rhys factor is 15. That makes the band 0.54 eV wide at half its height in the cold, and 0.60 eV at 300 K. The two states' parabolas cross 0.76 eV up, which is the classical barrier to capture without light. Any error in HSE06's gap passes into these energies. This capture is at the level (0/−1), 0.51 eV above the valence-band top and 2.53 eV below the conduction-band bottom. That isn't among the levels above, since the state at a charge of 0 misses being stable by 0.11 eV where it comes nearest. In that state the hole traps itself. 65% of its orbital is on one O, with 8% on another O nearby. The first O's 2 bonds to V, of 1.80 to 2.11 Å, lengthen by between 0.05 and 0.22 Å, and its bond to Mg, of 2.05 Å, hardly changes.", "With the Fermi level at the valence-band top, the formation energy is 2.19 eV at a charge of 0. By these runs that charge is never stable.", "O₂ is taken as no richer than at 1000 K and 1 bar, and all else is at 0 K. With the Fermi level less than 0.34 eV below the conduction-band bottom its energy is below zero, so it would form until it had pushed the Fermi level back.", "With two or more holes, this defect may have a lower structure than the search found, since two O atoms can then bond, and not every pair was tried. So the values that this is likeliest to change aren't given, and the others are for the structures that were found.", "The remaining notes are on the crystal's structure and ground state.", "The crystal lies 57 meV per atom above another structure of this formula, a measured one (COD 2106117) in space group Cmcm."]}, "run_times": {"this_property": ["Our DFT code, r²SCAN single point, 5 runs: from 10 s (12 atoms, 72 k-points) to 77 s (96 atoms, 1 k-point, charged cell) on 4 vCPUs, summing to 4.3 min.", "Our DFT code, HSE06 single point with band energies (12 atoms, 72 k-points, bands at 2 k-points): 41 s on 16 vCPUs (AMD EPYC).", "Our DFT code, r²SCAN single point with band energies, 2 runs (12 atoms, 160 k-points): 9 s (bands at 4 k-points) and 13 s (bands at 18 k-points) on 4 vCPUs.", "Our DFT code, r²SCAN DFPT Γ-point phonons, permittivity and Born charges with their ground state (12 atoms, 108 k-points, further k-points of its own for the field's response): 29 s on 16 vCPUs (AMD EPYC).", "pydefect, finite-size charge corrections, 17 runs: 1 to 4 s each on 4 vCPUs, summing to 37 s.", "Its runs, timed or not, include those on the perfect crystal, and any on an element, but not those behind its hull of competing phases."]}}